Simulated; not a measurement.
{"property": "core-level binding energies and their shifts (XPS)", "surface": "bare GaAs(110)", "species": "TiCl4 (titanium tetrachloride), adsorbed whole. Its Ti is bonded to 1 As of the surface; 2 of its Cl are each bonded to 1 Ga of the surface.", "structure_from": "r²SCAN+rVV10 in our DFT code relaxed it, after a search with a learned potential. It's the lowest structure found in which the adsorbate stays whole, and its reactions, which may lead lower, weren't searched for. In that functional it lies at -0.96 eV from the clean slab and the free adsorbate.", "series": ["Core levels after adsorption of compounds of Ti on bare GaAs(110), changing the ligands", "Core levels after adsorption of the compounds MCl4 on bare GaAs(110), changing the central atom M", "Core levels after adsorption of TiCl4 on the bare (110) faces of zinc-blende semiconductors, changing the compound"], "slab": "The slab was cut from the bulk crystal, with 5 atomic layers and a bare, relaxed back. The lowest 2 are held. Here its cell has 30 Ga, 30 As, Ti and 4 Cl in all, on 1.35 nm², which makes 0.74 of the added species per nm².", "definition": "A binding energy is the energy that takes one electron out of that atom's core shell, with the other electrons relaxed and the nuclei held, as in the main line of an X-ray photoelectron spectrum (XPS). It counts from the clean face's vacuum level, with the substrate's own lines held where they are on the clean face, as spectra are aligned in practice. A measured spectrum counts from the sample's Fermi level, and so lies several eV lower, so it's the distances between the lines here, the substrate's included, that compare with one. A shift is this line less the other, so that a positive one is a higher binding energy. Its initial-state part is the change in the depth of the shell's Kohn–Sham level without a hole, and its final-state part is the rest, which is negative where the hole is better screened. Satellites, multiplets and vibrations are left out.", "method": "Plane-wave PAW DFT in VASP 6.6.1, in r²SCAN, HSE06 and PBEsol, all on that one structure, with a cutoff of 450 eV, real-space projectors, Gaussian smearing of 0.05 eV, a shifted 2×2 mesh, and the Coulomb kernel cut off across the vacuum. The PAW files are Ga_d, As_GW, Ti_sv and Cl_GW. Each energy is the difference of two self-consistent total energies, with and without the hole (ΔSCF). The hole is spherical and has no spin, and the rest of the core is frozen. The runs have no spin. The electron leaves the slab. Our own classical correction turns the thin slab, with a hole in every cell, into a thick solid with one hole. It treats the hole as a charge in a layered dielectric (after Komsa and Pasquarello, Phys. Rev. Lett. 110, 095505, 2013), whose permittivity is the slab's own answer to a field in r²SCAN. With a hole the bands' fillings are held, with few or no empty bands, so VASP's warnings of too few bands and of their order are expected. The energy is minimised until a step gains under 3 meV, or for at most 16 steps (twice, if those still gain over 30), in PBEsol from the ground state's orbitals, and then in each other functional from the last one's. That aims at the state which grows out of the ground state, though where the hole pulls an empty level down, electrons can drift into it. HSE06 took one point of that mesh, plus r²SCAN's change from there to the whole mesh. Charges are Bader's, from critic2, and count the hole's own. They're only a rough guide to a shift, since a hole makes its atom's basin swell, and the border between two atoms of one element moves easily. So a species' gain of Bader electrons overstates what the hole draws from the slab, most of all where its atom is bonded to the surface. A bond here is a distance within about 0.4 Å of the sum of two covalent radii.", "scale": "The calculation gives only differences, so each functional is made to match one measured line of each element, which no shift depends on: Ti 2p3/2 at 453.8 eV from the Fermi level in titanium (as given by the X-Ray Data Booklet), with HSE06 made to match r²SCAN on TiCl4 gas instead; Cl 2p3/2 at 207.39 eV in HCl gas (as given by Beach, 1985); Ga 2p3/2 at 1116.4 eV from the Fermi level in gallium (as given by the X-Ray Data Booklet), with HSE06 made to match r²SCAN on GaMe3 gas instead; As 3d5/2 at 41.7 eV from the Fermi level in arsenic (as given by the X-Ray Data Booklet), with HSE06 made to match r²SCAN on AsH3 gas instead. ", "known_errors": "Our lab check was on bare and ended faces of Si, Ge, diamond and SiC, small organic molecules on Si and Ge, and bare III–V faces. r²SCAN missed 31 measured shifts between two lines of one element in one sample by 0.12 eV on average, or 25% of their mean size (HSE06 by 0.12 eV and PBEsol by 0.14 eV), and by 0.6 at most, and had the right sign in 24 of the 25 of 0.2 eV or more. It missed 6 distances between lines of unlike elements by 0.17 eV on average, or 0.06% (HSE06 by 0.16 eV and PBEsol by 0.24 eV), and by 0.3 at most. In a change of those from one species or surface to another it missed by 0.23 eV, or 25% of the changes' mean size. That met our own marks. It had no case like this one, with such a species on this sort of substrate, so these values' errors may be larger. A transition metal's own line in a compound is less sure: r²SCAN missed 6 measured shifts of Ti, Cr, Fe and Co between gases by 0.45 eV on average, or 18% (HSE06 by 0.30 eV). The scale of Ti, Ga and As is set in a metallic crystal, and carries over to other materials less well. On such scales r²SCAN's binding energies of gases were off from measurements by -0.1 to +0.1 eV for Sn, -1.2 to -0.3 eV for Ti, -1.1 to -0.3 eV for Cr, +0.3 to +0.4 eV for Fe and +0.2 to +0.9 eV for Co (at most 0.3%), and no other element was tested. A distance between such a line and another element's has that error too, and shifts between like compounds should be surer. On the molecules by which we chose the PAW files, r²SCAN's shifts differed on average from those of all-electron PySCF, whose whole core relaxes, by 0.09 eV for Ti (3%; 3 molecules; 0.10 eV in the final-state part alone), 0.09 eV for Cl (3%; 7 molecules; 0.03 eV in the final-state part alone), 0.04 eV for Ga (2%; 4 molecules; 0.29 eV in the final-state part alone) and 0.07 eV for As (3%; 3 molecules; 0.03 eV in the final-state part alone). In tests on a few insulators and semiconductors, a line moved by 0.03 eV on average and 0.16 at most with the holes twice as far apart, at the same coverage (21 holes, in PBEsol); by 0.03 eV on average and 0.10 at most with a thicker slab (9 holes, in PBEsol); by 0.01 eV on average and 0.08 at most with a finer k-mesh (15 holes, in PBEsol); by 0.03 eV on average and 0.13 at most with a cutoff of 600 eV and exact projectors (9 holes, in r²SCAN). Between our thin slabs of one compound, the distance of the substrate's own lines from each other varies by up to about 0.4 eV (0.7 in SrTiO₃). No shift of a surface species from a free molecule was checked against measurements, and such a one also has the error of the face's vacuum level. The lines are for this coverage, and include the field of the species in the other cells. In three PBEsol tests outside metals, a quarter of the coverage moved a line by 0.14 to 0.37 eV, or 14 to 27% of the species' change to the vacuum level. A line also depends on its structure: bonds 0.02 Å shorter moved one molecule's Hf 4f by 0.22 eV.", "substrate": {"about": "Its own lines are of a hole on one atom near the clean slab's middle, which is only 4 Å under its outermost atoms, moved by their initial-state shifts to the mean of that element's atoms there.", "binding_energy_eV": {"Ga 2p3/2": {"r²SCAN": 1121.82, "HSE06": 1121.84, "PBEsol": 1121.66}, "As 3d5/2": {"r²SCAN": 45.7, "HSE06": 45.74, "PBEsol": 45.76}}, "electronic_permittivity_in_the_slab's_middle_in_r²SCAN": 11.9, "change_of_the_vacuum_level_from_the_clean_face's_in_r²SCAN_eV": 0.43}, "lines": [{"line": "Ti 2p3/2", "atom": "Ti1", "which_is": "Ti in TiCl4, bonded to 4 Cl, and to As of the surface", "atoms_like_it_with_itself": 1, "bond_lengths_ang": {"Cl": [2.21, 2.21, 2.49, 2.49], "surface As": [2.4]}, "height_over_the_clean_face's_outermost_heavy_atom_ang": 1.9, "doubt": "Its energy was slow to settle, probably as electrons drifted into a level that the hole pulls down. So every functional's value may include some or all of that transfer, and a measured line may be split, or lie higher. ", "binding_energy_eV": {"r²SCAN": 461.2, "HSE06": 461.17, "PBEsol": 460.81}, "shifts": [{"from": "free TiCl4's Ti bonded to 4 Cl", "eV": {"r²SCAN": -3.76, "HSE06": -3.79, "PBEsol": -3.74}, "initial-state_part_in_r²SCAN_eV": -0.78, "final-state_part_in_r²SCAN_eV": -2.98}], "in_r²SCAN": {"bader_charge_without_and_with_the_hole_e": [1.83, 1.51], "species'_gain_of_bader_electrons_with_the_hole": 0.84, "correction_for_the_hole's_images_already_included_eV": 2.15}}, {"line": "Cl 2p3/2", "atom": "Cl2", "which_is": "Cl in TiCl4, bonded to Ti, and to Ga of the surface", "atoms_like_it_with_itself": 2, "bond_lengths_ang": {"Ti": [2.49], "surface Ga": [2.36]}, "height_over_the_clean_face's_outermost_heavy_atom_ang": 1.6, "binding_energy_eV": {"r²SCAN": 203.75, "HSE06": 203.76, "PBEsol": 203.71}, "shifts": [{"from": "free TiCl4's Cl bonded to Ti", "eV": {"r²SCAN": -2.28, "HSE06": -2.31, "PBEsol": -2.32}, "initial-state_part_in_r²SCAN_eV": -0.43, "final-state_part_in_r²SCAN_eV": -1.85}], "in_r²SCAN": {"bader_charge_without_and_with_the_hole_e": [-0.62, 0.01], "species'_gain_of_bader_electrons_with_the_hole": 0.31, "correction_for_the_hole's_images_already_included_eV": 2.33}}, {"line": "Cl 2p3/2", "atom": "Cl3", "which_is": "Cl in TiCl4, bonded to Ti", "atoms_like_it_with_itself": 2, "bond_lengths_ang": {"Ti": [2.21]}, "height_over_the_clean_face's_outermost_heavy_atom_ang": 2.9, "binding_energy_eV": {"r²SCAN": 203.26, "HSE06": 203.31, "PBEsol": 203.24}, "shifts": [{"from": "free TiCl4's Cl bonded to Ti", "eV": {"r²SCAN": -2.76, "HSE06": -2.76, "PBEsol": -2.79}, "initial-state_part_in_r²SCAN_eV": -0.91, "final-state_part_in_r²SCAN_eV": -1.85}], "in_r²SCAN": {"bader_charge_without_and_with_the_hole_e": [-0.53, 0.07], "species'_gain_of_bader_electrons_with_the_hole": 0.38, "correction_for_the_hole's_images_already_included_eV": 2.51}}, {"line": "Ga 2p3/2", "atom": "Ga4", "which_is": "surface Ga bonded to 3 As, and to Cl of the species", "atoms_like_it_with_itself": 2, "bond_lengths_ang": {"As": [2.42, 2.42, 2.53], "species Cl": [2.36]}, "height_over_the_clean_face's_outermost_heavy_atom_ang": -0.4, "binding_energy_eV": {"r²SCAN": 1122.16, "HSE06": 1122.19, "PBEsol": 1121.96}, "shifts": [{"from": "the substrate's own line", "eV": {"r²SCAN": 0.34, "HSE06": 0.36, "PBEsol": 0.3}, "initial-state_part_in_r²SCAN_eV": 0.07, "final-state_part_in_r²SCAN_eV": 0.27}], "in_r²SCAN": {"bader_charge_without_and_with_the_hole_e": [0.83, 0.79], "correction_for_the_hole's_images_already_included_eV": 2.18}}, {"line": "As 3d5/2", "atom": "As5", "which_is": "surface As bonded to 3 Ga, and to Ti of the species", "atoms_like_it_with_itself": 1, "bond_lengths_ang": {"Ga": [2.46, 2.53, 2.53], "species Ti": [2.4]}, "height_over_the_clean_face's_outermost_heavy_atom_ang": -0.4, "binding_energy_eV": {"r²SCAN": 45.85, "HSE06": 45.94, "PBEsol": 45.89}, "shifts": [{"from": "the substrate's own line", "eV": {"r²SCAN": 0.15, "HSE06": 0.21, "PBEsol": 0.13}, "initial-state_part_in_r²SCAN_eV": 0.02, "final-state_part_in_r²SCAN_eV": 0.13}], "in_r²SCAN": {"bader_charge_without_and_with_the_hole_e": [-0.83, -0.83], "correction_for_the_hole's_images_already_included_eV": 2.24}}], "agreement_of_the_functionals": {"shifts_whose_sign_they_agree_on": 5, "shifts_whose_sign_they_disagree_on": 0, "their_mean_span": "0.05 eV, or 3% of the shifts' mean size"}, "clean_face's_top_atoms'_binding_energies_in_r²SCAN_eV": ["As bonded to 3 Ga, 0.0 Å deep: 45.49", "Ga bonded to 3 As, 0.7 Å deep: 1122.11"], "structure": {"about": "In Å, with z along the outward normal. The atoms with lines are numbered, and the rest of the species and the slab's nearest atoms follow.", "cell_ang": [[11.98, 0.0, 0.0], [0.0, 11.295, 0.0], [0.0, 0.0, 22.0]], "atoms": ["Ti1 0.00 0.00 0.00", "Cl2 1.64 -1.84 -0.36", "Cl3 1.64 1.12 0.97", "Ga4 2.13 -0.65 -2.34", "As5 0.00 0.70 -2.29", "Cl -1.64 -1.84 -0.36", "Cl -1.64 1.11 0.98", "Ga -2.13 -0.65 -2.34", "As 1.99 -2.25 -4.15", "As 4.01 0.81 -1.89", "Ga 0.00 2.16 -4.28"]}, "run_times": ["the ground state of a slab in VASP, in PBEsol and then r²SCAN, with its answer to a field (65 atoms): 875 s on 16 vCPUs (AMD EPYC).", "the ground state of a slab in VASP, in PBEsol and then r²SCAN and then HSE06 (65 atoms): 1,697 s on 16 vCPUs (Intel Xeon).", "a core hole of a slab in VASP, in PBEsol and then r²SCAN, 5 runs (65 atoms): 422 to 701 s each on 16 vCPUs (AMD EPYC, Intel Xeon).", "a core hole of a slab in VASP, in PBEsol and then r²SCAN and then HSE06, 5 runs (65 atoms): 1,017 to 1,845 s each on 16 vCPUs (AMD EPYC, Intel Xeon)."]}